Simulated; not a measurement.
{"formula": "NaAgMgI4", "space_group": "Imma", "property": "electric field gradients and quadrupole couplings", "method": {"name": "r²SCAN+rVV10", "program": "dft", "known_error": "In our tests on 74 crystals, 83 quadrupole couplings of various elements lay typically 10% from the measured ones, and within 25% four times in five, though small ones can be far off."}, "notes": ["The gradients are for atoms at rest. Vzz is the tensor's principal value of largest size. A coupling is the size of eQVzz/h, for the isotope's tabulated quadrupole moment Q (Stone, IAEA, INDC(NDS)-0833, 2021). A site's number counts its element's sites in the structure's order.", "Spin–orbit coupling is left out, which can move the gradients at and beside I. In our tests it moved some heavy elements' by next to nothing, and Bi's in Bi₂Se₃ by over half.", "The remaining notes are on the crystal's structure and ground state.", "r²SCAN+rVV10 puts Cu's and Ag's filled d levels too high, so such a compound's gap is typically 1 to 2 eV too narrow, and can close.", "With spin–orbit coupling a gap in r²SCAN+rVV10 is usually too narrow, so it needn't be nearer the real one than the gap without."], "structure": {"cell": {"a": 8.675, "b": 8.828, "c": 12.51}, "sites": [["Na", "4c", 0.25, 0.25, 0.25], ["Ag", "4e", 0, 0.25, 0.6377], ["Mg", "4a", 0, 0, 0], ["I", "8h", 0, 0.0054, 0.2295], ["I", "8i", 0.2346, 0.25, 0.9984]], "relaxed_in": "r²SCAN+rVV10", "starting_structure": "a calculated one from the Alexandria database"}, "values": {"sites": {"Na": {"Vzz_1e21_V_per_m2": 0.33, "asymmetry": 0.34, "isotope": "23Na", "quadrupole_coupling_size_MHz": 0.823, "highest_NQR_line_MHz": 0.419}, "Ag": {"Vzz_1e21_V_per_m2": 0.87, "asymmetry": 0.57}, "Mg": {"Vzz_1e21_V_per_m2": -0.81, "asymmetry": 0.22, "isotope": "25Mg", "quadrupole_coupling_size_MHz": 3.91, "highest_NQR_line_MHz": 1.16}, "I1": {"Vzz_1e21_V_per_m2": 24.8, "asymmetry": 0.62, "Vzz_axis": "at 26° to its shortest bond (to Ag)", "isotope": "127I", "quadrupole_coupling_size_MHz": 413, "highest_NQR_line_MHz": 116}, "I2": {"Vzz_1e21_V_per_m2": -20.7, "asymmetry": 0.66, "Vzz_axis": "at 76° to its shortest bond (to Ag)", "isotope": "127I", "quadrupole_coupling_size_MHz": 344, "highest_NQR_line_MHz": 96.3}}}, "ground_state": {"method": "r²SCAN+rVV10", "program": "dft", "energy_above_hull_meV_per_atom": 39, "magnetic_order": "none"}, "notes_on_the_results": {"notes": ["By Löwdin's projections, I1's p orbital along the axis of Vzz holds 1.81 electrons, and the two across it 1.91 each on average; I2's p orbital along the axis of Vzz holds 1.93 electrons, and the two across it 1.85 each on average. These counts move charge from anions to cations, so they compare only between sites with like neighbours, and to about 0.03 electron. In our tests an imbalance of under 0.2 electron followed the gradient poorly."]}, "run_times": {"this_property": ["r²SCAN+rVV10 single point with electric field gradients (14 atoms, 72 k-points): 47 s on 4 vCPUs (Intel Xeon).", "r²SCAN+rVV10 single point (14 atoms, 72 k-points): 59 s on 4 vCPUs (Intel Xeon).", "Together these used 7.1 vCPU-minutes."]}}